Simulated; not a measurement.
{"series": "BHCl2* → BHCl* + Cl*, on the clean faces of conductors", "what_changes": "the face", "about": "These values are gathered from the members' own records, and the series may have further members that aren't given here. A pair of members is compared in the methods that have both. The methods disagree on it if two put it in opposite orders, each by more than any stated margin, and it's otherwise too close to tell if one is within that margin. Signs are counted likewise. A percentage is null where the mean size is within the margin. Agreement between methods doesn't show that they're right.", "quantities": [{"quantity": "the reaction's energy, in eV", "methods_and_checks": ["Plane-wave PAW DFT. rev-vdW-DF2 made the structures and vibrations, from starts that learned potentials proposed, and r²SCAN+rVV10, optB88-vdW and RPBE are single points on those structures. optB88-vdW is close kin to rev-vdW-DF2, so their agreement shows little, and RPBE has no dispersion, so it binds large fragments too weakly. A star marks what is adsorbed. Each fragment is alone in its cell on a clean face, where a film that grows is crowded and rough. Energies are electronic, with no zero-point energy unless they say so. Against 9 binding energies of H, O and small molecules on Ru, Rh and Ir, derived from measurements, the mean absolute error was 0.33 eV (29% of the mean size) in rev-vdW-DF2, 0.49 (43%) in r²SCAN+rVV10, 0.33 (29%) in optB88-vdW and 0.29 (25%) in RPBE. In rev-vdW-DF2, all of them were too strong. RPBE's error is mostly that of NH₃ and two alkanes, which it binds too weakly or not at all. In rev-vdW-DF2, 7 differences between them of over 0.2 eV (0.61 on average) were 25% off, and 100% had the right sign. So rev-vdW-DF2 missed our pass mark (0.2 eV and 25%, with differences under 50% off and 85% right in sign). Trends between faces are barely tested. No measured case had a halogen, a precursor or a large ligand, or was on Mo or a compound."], "members": [{"member": "Co(0001)", "rev-vdW-DF2": -0.56, "r²SCAN+rVV10": -0.49, "optB88-vdW": -0.55, "RPBE": -0.61}, {"member": "Cu(111)", "rev-vdW-DF2": -0.1, "r²SCAN+rVV10": -0.22, "optB88-vdW": -0.09, "RPBE": -0.12}, {"member": "Ir(111)", "rev-vdW-DF2": -0.4, "r²SCAN+rVV10": -0.49, "optB88-vdW": -0.33, "RPBE": -0.33}, {"member": "Mo(110)", "rev-vdW-DF2": -0.95, "r²SCAN+rVV10": -1.06, "optB88-vdW": -0.94, "RPBE": -0.92}, {"member": "Mo(321)", "rev-vdW-DF2": -1.28, "r²SCAN+rVV10": -1.41, "optB88-vdW": -1.29, "RPBE": -1.38}, {"member": "Ni(111)", "rev-vdW-DF2": -0.66, "r²SCAN+rVV10": -0.62, "optB88-vdW": -0.65, "RPBE": -0.7}, {"member": "Rh(100)", "rev-vdW-DF2": -0.58, "r²SCAN+rVV10": -0.71, "optB88-vdW": -0.57, "RPBE": -0.31}, {"member": "Rh(111)", "rev-vdW-DF2": -0.24, "r²SCAN+rVV10": -0.24, "optB88-vdW": -0.29, "RPBE": -0.14}, {"member": "Rh(211)", "rev-vdW-DF2": -1.03, "r²SCAN+rVV10": -1.19, "optB88-vdW": -0.95, "RPBE": -0.84}, {"member": "Ru(0001)", "rev-vdW-DF2": -0.78, "r²SCAN+rVV10": -0.86, "optB88-vdW": -0.75, "RPBE": -0.7}, {"member": "W(110)", "rev-vdW-DF2": -0.88, "r²SCAN+rVV10": -1.04, "optB88-vdW": -0.85, "RPBE": -0.89}], "agreement": {"margin": 0.05, "all methods but RPBE": {"on_each_member's_sign": {"agree": 11, "disagree": 0}, "on_each_pair's_order": {"agree": 48, "disagree": 1, "too_close_to_tell": 6}}, "all methods": {"on_each_member's_sign": {"agree": 11, "disagree": 0}, "on_each_pair's_order": {"agree": 45, "disagree": 3, "too_close_to_tell": 7}}, "r²SCAN+rVV10 against rev-vdW-DF2": {"on_each_member's_sign": {"agree": 11, "disagree": 0}, "on_each_pair's_order": {"agree": 50, "disagree": 1, "too_close_to_tell": 4}, "mean_difference": -0.0791, "mean_absolute_difference_as_percent_of_the_mean_size": 14.6, "mean_absolute_difference_in_changes_between_members_as_percent_of_their_mean_size": 21.4}, "optB88-vdW against rev-vdW-DF2": {"on_each_member's_sign": {"agree": 11, "disagree": 0}, "on_each_pair's_order": {"agree": 52, "disagree": 0, "too_close_to_tell": 3}, "mean_difference": 0.0182, "mean_absolute_difference_as_percent_of_the_mean_size": 4.3, "mean_absolute_difference_in_changes_between_members_as_percent_of_their_mean_size": 9.3}, "RPBE against rev-vdW-DF2": {"on_each_member's_sign": {"agree": 11, "disagree": 0}, "on_each_pair's_order": {"agree": 48, "disagree": 1, "too_close_to_tell": 6}, "mean_difference": 0.0473, "mean_absolute_difference_as_percent_of_the_mean_size": 12.9, "mean_absolute_difference_in_changes_between_members_as_percent_of_their_mean_size": 30.4}}}, {"quantity": "the barrier, as the rise from the reactants to the highest of them, the top and the products, in eV", "methods_and_checks": ["Plane-wave PAW DFT. rev-vdW-DF2 made the structures and vibrations, from starts that learned potentials proposed, and r²SCAN+rVV10, optB88-vdW and RPBE are single points on those structures. optB88-vdW is close kin to rev-vdW-DF2, so their agreement shows little, and RPBE has no dispersion, so it binds large fragments too weakly. A star marks what is adsorbed. Each fragment is alone in its cell on a clean face, where a film that grows is crowded and rough. Energies are electronic, with no zero-point energy unless they say so. Against 15 barriers of small molecules on Ru, Rh, Ir and NiAl, derived from measurements (three are those of functionals that match molecular beams, one of them RPBE), the mean absolute error was 0.41 eV (46% of the mean size) in rev-vdW-DF2, 0.50 (55%) in r²SCAN+rVV10, 0.35 (39%) in optB88-vdW and 0.16 (18%) in RPBE. On average rev-vdW-DF2 put the 7 from the gas 0.56 eV (77%) too low, the 5 splittings on the surface 0.29 eV (31%) too low and the 3 recombinations 0.28 eV (22%) too high. In rev-vdW-DF2, 29 differences between them of over 0.2 eV (0.87 on average) were 58% off, and 86% had the right sign. So rev-vdW-DF2 missed our pass mark (0.2 eV and 25%, with differences under 50% off and 85% right in sign). RPBE met it. Trends between faces are barely tested. No measured case had a halogen, a precursor or a large ligand, or was on Mo or a silicide."], "members": [{"member": "Co(0001)", "rev-vdW-DF2": 0.11, "r²SCAN+rVV10": 0.1, "optB88-vdW": 0.12, "RPBE": 0.16}, {"member": "Cu(111)", "rev-vdW-DF2": 0.22, "r²SCAN+rVV10": 0.19, "optB88-vdW": 0.23, "RPBE": 0.25}, {"member": "Ir(111)", "rev-vdW-DF2": 0.12, "r²SCAN+rVV10": 0.09, "optB88-vdW": 0.13, "RPBE": 0.19}, {"member": "Mo(110)", "rev-vdW-DF2": 0.04, "r²SCAN+rVV10": 0.03, "optB88-vdW": 0.05, "RPBE": 0.09}, {"member": "Mo(111)", "note": "Further bonds part past its top.", "rev-vdW-DF2": 0.11, "r²SCAN+rVV10": 0.11, "optB88-vdW": 0.09, "RPBE": 0.08}, {"member": "Mo(321)", "rev-vdW-DF2": 0.07, "r²SCAN+rVV10": 0.08, "optB88-vdW": 0.05, "RPBE": 0.06}, {"member": "Ni(111)", "rev-vdW-DF2": 0.12, "r²SCAN+rVV10": 0.11, "optB88-vdW": 0.13, "RPBE": 0.15}, {"member": "Rh(100)", "note": "Further bonds part past its top.", "rev-vdW-DF2": 0.0, "r²SCAN+rVV10": 0.0, "optB88-vdW": 0.0, "RPBE": 0.0}, {"member": "Rh(111)", "note": "Further bonds part past its top.", "rev-vdW-DF2": 0.11, "r²SCAN+rVV10": 0.1, "optB88-vdW": 0.12, "RPBE": 0.15}, {"member": "Rh(211)", "rev-vdW-DF2": 0.17, "r²SCAN+rVV10": 0.16, "optB88-vdW": 0.17, "RPBE": 0.17}, {"member": "Ru(0001)", "rev-vdW-DF2": 0.08, "r²SCAN+rVV10": 0.07, "optB88-vdW": 0.08, "RPBE": 0.1}, {"member": "W(110)", "rev-vdW-DF2": 0.08, "r²SCAN+rVV10": 0.06, "optB88-vdW": 0.09, "RPBE": 0.11}], "agreement": {"margin": 0.05, "all methods but RPBE": {"on_each_member's_sign": {"agree": 9, "disagree": 0, "too_close_to_tell": 3}, "on_each_pair's_order": {"agree": 26, "disagree": 0, "too_close_to_tell": 40}}, "all methods": {"on_each_member's_sign": {"agree": 9, "disagree": 0, "too_close_to_tell": 3}, "on_each_pair's_order": {"agree": 26, "disagree": 0, "too_close_to_tell": 40}}, "r²SCAN+rVV10 against rev-vdW-DF2": {"on_each_member's_sign": {"agree": 10, "disagree": 0, "too_close_to_tell": 2}, "on_each_pair's_order": {"agree": 30, "disagree": 0, "too_close_to_tell": 36}, "mean_difference": -0.0108, "mean_absolute_difference_as_percent_of_the_mean_size": 12.2, "mean_absolute_difference_in_changes_between_members_as_percent_of_their_mean_size": 20.1}, "optB88-vdW against rev-vdW-DF2": {"on_each_member's_sign": {"agree": 9, "disagree": 0, "too_close_to_tell": 3}, "on_each_pair's_order": {"agree": 27, "disagree": 0, "too_close_to_tell": 39}, "mean_difference": 0.0025, "mean_absolute_difference_as_percent_of_the_mean_size": 8.9, "mean_absolute_difference_in_changes_between_members_as_percent_of_their_mean_size": 17.7}, "RPBE against rev-vdW-DF2": {"on_each_member's_sign": {"agree": 10, "disagree": 0, "too_close_to_tell": 2}, "on_each_pair's_order": {"agree": 28, "disagree": 0, "too_close_to_tell": 38}, "mean_difference": 0.0233, "mean_absolute_difference_as_percent_of_the_mean_size": 29.3, "mean_absolute_difference_in_changes_between_members_as_percent_of_their_mean_size": 52.5}}}]}